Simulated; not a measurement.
{"formula": "Ti5VZn2", "space_group": "I4/mmm", "property": "Bader charges", "method": {"name": "r²SCAN, with Bader's analysis of the density", "program": "our DFT code", "known_error": "In our tests on over 100 crystals, our DFT code's and VASP's mean charges of an element differed by 0.01 e in the median, and by about 0.3 e at most, in perchlorates, where our DFT code's match a calculation with all the electrons."}, "notes": ["Sites are numbered by element in the order of the structure's list, and are given only where an element's atoms differ by 0.05 e or more.", "A Bader charge is not an oxidation state: in a salt it's usually smaller, and in an alloy it also counts how the atoms share the space.", "Our own script averages the atoms' charges, and gives any maximum of the density on a bond between two like atoms of a non-metal or metalloid to those atoms.", "Electrons between the atoms, as in an electride, count as an atom's unless the density has a maximum there.", "The remaining notes are on the crystal's structure and ground state.", "r²SCAN can give a metal moments that are too large, or that the real one lacks, and can choose the wrong order."], "structure": {"cell": {"a": 3.875, "c": 17.158}, "sites": [["Ti", "2a", 0, 0, 0], ["Ti", "8g", 0, 0.5, 0.1312], ["V", "2b", 0, 0, 0.5], ["Zn", "4e", 0, 0, 0.2498]], "relaxed_in": "r²SCAN", "starting_structure": "a calculated one from the Alexandria database"}, "values": {"mean_charges_e": {"Ti": 0.58, "V": -0.89, "Zn": -1.0}, "charges_of_unlike_sites_e": {"Ti1": 0.47, "Ti2": 0.6}, "mean_basin_volumes_Å3": {"Ti": 14.2, "V": 20.7, "Zn": 18.6}}, "ground_state": {"method": "r²SCAN", "program": "our DFT code", "energy_above_hull_meV_per_atom": 45, "magnetic_order": "ferrimagnetic"}, "run_times": {"this_property": ["Our DFT code, r²SCAN single point with Bader charges (8 atoms, 784 k-points, spin-polarised): 1.7 min on 4 vCPUs (AMD EPYC)."]}}